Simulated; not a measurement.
{"formula": "Y4CAsS2", "space_group": "I4/mmm", "property": "plasma frequency and Fermi velocity", "method": {"name": "r²SCAN", "program": "The DFT code and BoltzTraP2 26.3.1", "known_error": "In our tests on 28 metals, its plasma frequencies missed the measured ones by 13% in the median and were mostly too high, most of all in the magnets Fe and FeSn, at 1.7 and 2.6 times the measured."}, "notes": ["BoltzTraP2 interpolated the bands from 114 irreducible k-points. The sums over the Fermi surface are at 300 K, without spin–orbit coupling. The plasma frequency is Drude's, unscreened. All electrons are taken to have one mean free path λ, which isn't calculated. Correlations that make electrons heavier are left out."], "structure": {"cell": {"a": 5.547, "c": 10.938}, "sites": [["Y", "4c", 0, 0.5, 0], ["Y", "4e", 0, 0, 0.2233], ["C", "2a", 0, 0, 0], ["As", "2b", 0, 0, 0.5], ["S", "4d", 0, 0.5, 0.25]], "relaxed_in": "r²SCAN", "starting_structure": "a calculated one, made by putting other elements into a structure from the Materials Project or the Crystallography Open Database and relaxing it with the learned potential PET-OMat"}, "values": {"plasma_frequency_eV": 3.67, "rms_fermi_velocity_1e5_m_per_s": 7.33, "resistivity_times_mean_free_path_1e-16_ohm_m2": 26.9, "lowest_plasma_frequency_eV": 3.5, "highest_plasma_frequency_eV": 3.75, "resistivity_times_mean_free_path_along_best_axis_1e-16_ohm_m2": 25.3, "resistivity_times_mean_free_path_along_worst_axis_1e-16_ohm_m2": 30.5}, "ground_state": {"method": "r²SCAN", "program": "dft", "energy_above_hull_meV_per_atom": 109, "magnetic_order": "none"}, "notes_on_the_results": {"notes": ["The plasma frequency is 3.75 eV in the ab plane and 3.50 along c, with a root mean square of 3.67. On their own k-mesh, these sums have 0.20 states per eV and atom at the Fermi level.", "The resistivity times λ is 25.3 × 10⁻¹⁶ Ω m² in the ab plane and 30.5 along c, with a harmonic mean of 26.9."]}, "run_times": {"this_property": ["r²SCAN single point with band energies, 2 runs (8 atoms, 245 k-points): 12 s (bands at 50 k-points) and 24 s (bands at 114 k-points) on 4 vCPUs (Intel Xeon).", "r²SCAN single point with band energies (8 atoms, 245 k-points, bands at 320 k-points): 9 s on 16 vCPUs (AMD EPYC).", "BoltzTraP2, band interpolation and Boltzmann transport, 2 runs (8 atoms, 5 bands): 6 s (114 irreducible k-points) and 7 s (50 irreducible k-points) on 4 vCPUs (AMD EPYC).", "Together these used 5.7 vCPU-minutes."]}}